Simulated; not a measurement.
{"formula": "YIn", "space_group": "Pm-3m", "property": "surface energy and work function", "of": {"face": "(1 1 1)", "terminations": ["Y, with In at 1.08 Å beneath it as cut", "In, with Y at 1.08 Å beneath it as cut"]}, "method": {"name": "r²SCAN on a slab", "program": "dft", "known_error": "In our r²SCAN tests, work functions were 0.2 eV too low on average and up to 0.7 (37 faces of 16 crystals), and five elements' mean surface energies within 21% of measurement; compounds' are untested."}, "notes": ["The surface stress is rough: in our test on one face of a metal, it went from 0.8 to 1.9 N/m with the mesh and the thickness.", "The cut breaks 24.6 Y–In (3.25 Å) and 12.3 Y–Y (3.75 Å) bonds per nm², for the two new faces together.", "The slab's two sides differ, so its energy and stress are their means, and any pair of numbers is in the order of the terminations.", "The slab is bare and stoichiometric. A learned potential (PET-OMat) chose its cut and starting positions, from which r²SCAN relaxed it, with its middle held. A reconstruction may have been missed, and no other thickness was tried.", "The remaining notes are on the crystal's structure and ground state.", "A real form can lie above another if it is made at high pressure or temperature. DFT can also misrank two forms, as r²SCAN puts rutile above anatase, and hcp Co above bcc."], "structure": {"cell": {"a": 3.754}, "sites": [["Y", "1a", 0, 0, 0], ["In", "1b", 0.5, 0.5, 0.5]], "relaxed_in": "r²SCAN", "starting_structure": "a measured one from the Crystallography Open Database", "slab": {"atoms": 14, "thickness_A": 15.2, "surface_cell": {"a": 5.31, "b": 5.31, "gamma": 60.0}}}, "values": {"mean_surface_energy_J_per_m2": 1.1, "work_function_eV": [2.67, 4.26], "mean_tensile_surface_stress_averaged_over_directions_N_per_m": 1.1, "outer_atoms_move_out_from_slab_middle_A": [{"Y": -0.19}, {"In": -0.16}]}, "ground_state": {"method": "r²SCAN", "program": "dft", "energy_above_hull_meV_per_atom": 17, "magnetic_order": "none"}, "notes_on_the_results": {"notes": ["Another cut of this face gives 1.05 J/m².", "The remaining notes are on the crystal's structure and ground state.", "The crystal lies 17 meV per atom above another structure of this formula, one built by analogy with a form of YAl, in space group Cmcm."]}, "run_times": {"this_property": ["The learned potential PET-OMat, first guess at the structure, which DFT may not use (2 atoms): 10 s on 4 vCPUs (AMD EPYC).", "The learned potential PET-OMat, screening and relaxations of candidate slabs, 3 runs (at most 112 atoms): from 21 s (1 face) to 52 s (8 faces) on 16 vCPUs (AMD EPYC), summing to 1.9 min.", "r²SCAN relaxation in a fixed cell, 3 runs (cell with vacuum): from 12 s (14 atoms, 49 k-points, 4 steps) to 44 s (28 atoms, 28 k-points, 5 steps) on 16 vCPUs (AMD EPYC), summing to 69 s.", "r²SCAN relaxation in a fixed cell (8 atoms, 100 k-points, cell with vacuum, 3 steps): 20 s on 4 vCPUs (AMD EPYC).", "r²SCAN single point, 2 runs (cell with vacuum): 17 s (12 atoms, 165 k-points) and 46 s (28 atoms, 66 k-points) on 16 vCPUs (AMD EPYC).", "r²SCAN single point, 6 runs: from 10 s (2 atoms, 4,050 k-points) to 49 s (4 atoms, 1,980 k-points) on 4 vCPUs (AMD EPYC), summing to 2.8 min.", "Together these used 79 vCPU-minutes.", "These runs were for 4 cuts of its faces together."]}}